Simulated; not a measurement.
{"formula": "La2FeSi2", "space_group": "C2/m", "property": "band gap", "method": {"name": "HSE06, without phonons or spin–orbit coupling", "program": "dft", "known_error": "In our tests HSE06 closed several narrow gaps, of up to 0.3 eV, and an optical one of 0.75 eV. A zero can also be false where the real crystal has a lower symmetry."}, "notes": ["The remaining notes are on the crystal's structure and ground state.", "r²SCAN puts the magnetic metals Cr, Fe and Co too low in energy beside many of their compounds, so one that has been made can seem unstable, most of all where that element is among its competing phases.", "A non-collinear magnetic order, of which none was calculated, may be lower.", "r²SCAN can give a metal moments that are too large, or that the real one lacks, and can choose the wrong order."], "caution": "The crystal's structure or ground state is in some doubt; see the notes after the results.", "structure": {"cell": {"a": 11.662, "b": 4.288, "c": 10.533, "beta": 119.45}, "sites": [["La", "4i", -0.0002, 0, 0.166], ["La", "4i", 0.1897, 0, 0.6006], ["Fe", "4i", 0.284, 0, 0.1329], ["Si", "4i", 0.3228, 0, 0.9279], ["Si", "4i", 0.4943, 0, 0.3755]], "relaxed_in": "r²SCAN", "starting_structure": "a calculated one from the Alexandria database"}, "values": {"band_gap_eV": 0.0}, "ground_state": {"method": "r²SCAN", "program": "dft", "energy_above_hull_meV_per_atom": 69, "band_gap_eV": 0.0, "magnetic_order": "antiferromagnetic"}, "notes_on_the_results": {"notes": ["The remaining notes are on the crystal's structure and ground state.", "In its magnetic order, a distortion strains the crystal by up to 0.2% and shifts atoms by up to 0.03 Å, which is averaged out in the structure that is given."]}, "run_times": {"this_property": ["HSE06 single point with band energies (20 atoms, 40 k-points, bands at 15 k-points, spin-polarised): 94 s on 32 vCPUs (AMD EPYC).", "HSE06 single point (20 atoms, 40 k-points, spin-polarised): 2.4 min on 32 vCPUs (Intel Xeon).", "Together these used 2.1 vCPU-hours."]}}